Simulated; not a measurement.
{"formula": "SnGeO3", "space_group": "R-3", "property": "orbital make-up of the electronic states", "method": {"name": "r²SCAN+rVV10, with Löwdin's projections of the states", "program": "our DFT code", "known_error": "In our tests on 61 crystals, our DFT code and VASP agreed within 0.05 eV on a centre and 1 point on a share nine times in ten, but another choice of orbitals often changes a share by 10 to 60% of itself, and typically moves a centre by 0.1 eV, or by 0.3 for an early metal's d and 0.7 for a metal's p."}, "notes": ["Our DFT code projects the states on free atoms' orbitals, made orthogonal by Löwdin's method, and our own script averages over energy, so counts and shares are approximate.", "A shell's centre is the mean energy of the middle 80% of its filled states, over all its element's atoms, and its marks are the means around their 10% and 90% points. Its count includes its share of the bonds, so a formally empty shell has one too.", "What a shell has below the lowest energy that is counted, as in the 2s bands of N, O and F, is left out, so its count can be short.", "Energies are from the valence-band top, and states are counted down to −12 eV, or −17 for Sn 5s and Ge 4s. A shell may have gaps between its marks, so its centre is a mean and needn't be a level. Weight in a distant band can pull a mark far out, and the centre too.", "The shares of the highest filled and the lowest empty state are means over any states that are degenerate with them. Those within 0.3 eV can differ, since a flatter band nearby can outweigh that state.", "The rest of the states lies in shells that aren't named, such as most elements' outer s, or in no orbital, as between the atoms.", "These states are calculated without spin–orbit coupling, which would split Sn 5p.", "The remaining notes are on the crystal's structure and ground state.", "The gap in r²SCAN+rVV10 is typically 20 to 30% too narrow, by our tests."], "caution": "The crystal's structure or ground state is in some doubt; see the notes after the results.", "structure": {"cell": {"a": 4.924, "c": 20.86}, "sites": [["Sn", "6c", 0, 0, 0.1055], ["Ge", "6c", 0, 0, 0.3332], ["O", "18f", 0.0005, 0.3638, 0.0499]], "relaxed_in": "r²SCAN+rVV10", "starting_structure": "a calculated one from the Open Quantum Materials Database"}, "values": {"filled_shells": {"Sn 5s": {"electrons_per_atom": 1.6, "centre_eV": -4.67, "lower_mark_eV": -8.9, "upper_mark_eV": -0.9}, "Sn 5p": {"electrons_per_atom": 1.2, "centre_eV": -3.64, "lower_mark_eV": -7.0, "upper_mark_eV": -1.1}, "Ge 4s": {"electrons_per_atom": 0.6, "centre_eV": -9.31, "lower_mark_eV": -10.1, "upper_mark_eV": -6.4}, "Ge 4p": {"electrons_per_atom": 0.9, "centre_eV": -6.13, "lower_mark_eV": -7.7, "upper_mark_eV": -3.9}, "O 2p": {"electrons_per_atom": 5.0, "centre_eV": -4.45, "lower_mark_eV": -8.2, "upper_mark_eV": -2.4}}, "shares_within_0.3_eV_of_the_valence_band_top_percent": {"Sn 5s": 48, "O 2p": 31, "Sn 5p": 15, "Ge 4p": 2, "the rest": 3}, "shares_within_0.3_eV_of_the_conduction_band_bottom_percent": {"Sn 5p": 72, "O 2p": 11, "Ge 4s": 2, "Ge 4p": 1, "Sn 5s": 1, "the rest": 12}, "shares_of_the_highest_filled_state_percent": {"Sn 5s": 50, "O 2p": 32, "Sn 5p": 12, "Ge 4p": 3, "the rest": 3}, "shares_of_the_lowest_empty_state_percent": {"Sn 5p": 73, "O 2p": 11, "Ge 4s": 2, "Ge 4p": 1, "the rest": 12}}, "ground_state": {"method": "r²SCAN+rVV10", "program": "our DFT code", "energy_above_hull_meV_per_atom": 22, "magnetic_order": "none"}, "notes_on_the_results": {"notes": ["The remaining notes are on the crystal's structure and ground state.", "Only estimates put some other structures of this formula higher, so one may still be lower. They rest partly on a stored DFT result in our DFT code's r²SCAN, shifted by a fit to the scale of our DFT code's r²SCAN+rVV10, and partly on structures that a learned potential relaxed, and DFT didn't."]}, "run_times": {"this_property": ["Our DFT code, r²SCAN+rVV10 single point with density of states (10 atoms, 6×6×6 k-mesh, 13×13×13 k-mesh for the density of states): 30 s on 16 vCPUs (AMD EPYC)."]}}